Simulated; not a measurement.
{"title": "Be in place of Ga, by its depth in GaAs(111)A-2×2", "sort": "surface segregation", "process": "epitaxy on GaAs from the vapour, or its doping, pretreatment or contamination", "equation": "Be (deep) + Ga (shallow) → Be (shallow) + Ga (deep)", "surface": "GaAs(111)A-2×2: one Ga vacancy in each 2×2 unit. It is clean.", "series": [{"series": "surface segregation, as the dopant changes (its sublattice: cation sites; crystal: GaAs; face: (111)A-2×2; cover: none)", "what_changes": "the dopant", "here": "Be"}, {"series": "surface segregation, as the face changes (dopant: Be; its sublattice: cation sites; crystal: GaAs; cover: none)", "what_changes": "the face", "here": "(111)A-2×2"}], "method": {"slab": "The slab has 10 atomic layers, and was built at the bulk's r²SCAN+rVV10 lattice constants. Its lowest two layers are held, as is the underside's ending of H on three dangling bonds in four. The top's reconstruction and cover were chosen, and weren't tested against others. The dopant was relaxed from the lattice's sites. No other form, such as an interstitial, was searched for. For this record DFT relaxed all but the 33 held atoms of the slab's 126 (BeGa₅₆As₆₀H₉), in a periodic cell of 13.83 by 13.83 Å at 60° (1.66 nm²) that is 27.5 Å high.", "dft": "Plane-wave PAW DFT in our DFT code, with a cutoff of 510 eV (around which the plane waves fade out), a 2×2 mesh of k-points shifted from Γ by 0.5 and 0.5 of a step, Gaussian smearing of 0.02 eV and a dipole correction. Structures were converged on r²SCAN+rVV10's own forces, to 0.03 eV/Å unless a doubt says otherwise, by our optimiser, in which a learned potential only chooses the next point. Each energy is then a single point with a search for lower electronic states, magnetic ones included. The values in HSE06-D3(BJ), rev-vdW-DF2 and RPBE are such single points on r²SCAN+rVV10's structures, and not those methods' own minima or saddles. RPBE has no dispersion term, so can put a state that dispersion binds, as it does a large adsorbed molecule, far too high.", "search": "Each slab was relaxed by DFT from the built lattice, with no search for rebuilt forms, so a lower form may exist.", "warnings": "The optimiser's points go through the program's interface for dynamics, which can warn of a trajectory's energy whenever the search jumps to an unrelated structure. A real change of electronic state at a given structure shows against its single point, and is then listed as a doubt."}, "known_errors": ["This sort of step missed our check against measurements. Against 6 measured segregation enthalpies on Si(001) and Ge(001), r²SCAN+rVV10 was off by 0.29 eV on average (53% of their mean size), and too low in 4. On the same structures the error was 0.30 eV (53%) in HSE06-D3(BJ), 0.26 eV (47%) in rev-vdW-DF2, 0.28 eV (51%) in RPBE. Of 9 differences over 0.3 eV between those cases, r²SCAN+rVV10 had the right sign in 8, and was off by 0.39 eV (72%) on average. The references are all one laboratory's, from growth that may not have reached equilibrium, and no compound was checked.", "On our structures, mostly of non-metals, VASP's single points repeated 133 of r²SCAN+rVV10's barriers to 0.008 eV on average (1% of their mean size), and 159 reaction energies to 0.012 eV (1%). A finer k-mesh moved such values by under 0.01 eV on average (under 1%), and by 0.17 eV at most.", "Segregation energies can depend more on the k-mesh than that average, where the dopant gives a carrier. A dopant can also give its carrier to the surface's own states, and its energy then needn't have levelled off by the deep reference's layer.", "Energies are electronic ones, extrapolated to no smearing, with no zero-point, thermal or entropy terms and no spin–orbit coupling. They hold for this slab and coverage, and the slab's size wasn't varied for this case."], "doubts": ["Some of these results are doubtful; see the notes after them."], "values": [{"quantity": "segregation energy to the top atomic layer", "definition": "The neutral slab's energy with the Be atom there, less that with it in the fifth atomic layer, so it's negative where the shallower site is favoured. There is one Be atom to 166 Å² of the face, so neither state is the dilute bulk's. Where a layer has several such sites, the lowest counts.", "eV": {"r²SCAN+rVV10": 0.12, "HSE06-D3(BJ)": 0.1, "rev-vdW-DF2": 0.31, "RPBE": 0.26}, "agreement": "The slab's 3 methods with dispersion agree on the sign, and span 0.21 eV, or 175% of r²SCAN+rVV10's value. RPBE, without dispersion, has the same sign as r²SCAN+rVV10."}, {"quantity": "segregation energy to the third atomic layer", "definition": "As for the value before, at this site.", "eV": {"r²SCAN+rVV10": -0.02, "HSE06-D3(BJ)": -0.04, "rev-vdW-DF2": 0.02, "RPBE": -0.01}, "agreement": "The slab's 3 methods with dispersion lie on both sides of zero, and span 0.06 eV."}], "notes": ["HSE06-D3(BJ)'s values are less sure, since the program warned of the state “Be in the third atomic layer” and the state “Be in the fifth atomic layer” (excitonic instability).", "In HSE06-D3(BJ) the total moment of the state “Be in the third atomic layer” doesn't fit the number of electrons, since levels are partly filled over the k-points. A state with a gap may lie lower in that method."], "states": {"about": "All of these are r²SCAN+rVV10's, unless a key names another method. An atom's number is its place in the cell, and a bonded neighbour is any atom within about 1.3 times the sum of the covalent radii, which at a saddle can be a mere contact. Atoms' moments are Hirshfeld's. A slab's gap and edges are those of the whole thin slab at its k-points, surface states and underside included, so they aren't the material's own. Those points omit Γ, so they can overstate even the slab's gap, and serve only to compare states. The dipole is the whole cell's, and is positive where its positive end is on top.", "each": [{"state": "Be in the top atomic layer", "formula": "BeGa₅₆As₆₀H₉", "forms_relaxed_by_dft": 1, "bonded_neighbours_Å": {"Be4": "As13 2.22, As17 2.22, As14 2.25"}, "bader_charges_e": {"Be4": 1.56}, "moments_muB": {"cell": 1.0, "As13": 0.21, "As17": 0.18}, "gap_eV": {"r²SCAN+rVV10": 0.1, "HSE06-D3(BJ)": 0.28}, "band_edges_from_the_vacuum_eV": {"HSE06-D3(BJ)": {"highest_filled": -4.72, "lowest_empty": -4.44}}, "dipole_e_Å": -0.01, "positions_Å": "Be4 9.25 4.00 20.71; As13 10.20 1.99 20.64; As14 7.00 4.00 20.62; As17 10.19 6.00 20.65"}, {"state": "Be in the third atomic layer", "formula": "BeGa₅₆As₆₀H₉", "forms_relaxed_by_dft": 2, "bonded_neighbours_Å": {"Be26": "As38 2.28, As40 2.28, As37 2.29, As14 2.32"}, "bader_charges_e": {"Be26": 1.57}, "gap_eV": {"r²SCAN+rVV10": 0.0, "HSE06-D3(BJ)": 0.0}, "dipole_e_Å": -0.02, "positions_Å": "As14 6.92 3.98 20.43; Be26 6.91 4.00 18.10; As37 7.99 2.13 17.34; As38 4.77 3.99 17.34; As40 8.00 5.85 17.34"}, {"state": "Be in the fifth atomic layer", "formula": "BeGa₅₆As₆₀H₉", "forms_relaxed_by_dft": 2, "bonded_neighbours_Å": {"Be49": "As37 2.27, As59 2.28, As60 2.28, As63 2.28"}, "bader_charges_e": {"Be49": 1.58}, "gap_eV": {"r²SCAN+rVV10": 0.0, "HSE06-D3(BJ)": 0.0}, "dipole_e_Å": 0.0, "positions_Å": "As37 8.07 1.99 17.11; Be49 8.07 2.00 14.84; As59 9.15 0.13 14.14; As60 5.92 1.99 14.06; As63 9.15 3.86 14.06"}]}, "notes_on_the_results": {"doubts": ["In at least one state a carrier lies partly on the slab's held underside, so the energies may differ from a thick crystal's."]}, "run_times": ["r²SCAN+rVV10 relaxation in our DFT code, with the learned potential PET-MAD choosing the steps, 5 runs (126 atoms): 2,382 to 6,828 s each on 32 vCPUs (AMD EPYC, Intel Xeon).", "r²SCAN+rVV10 single point in our DFT code, with a search for lower electronic states, 5 runs (126 atoms): 482 to 1,953 s each on 32 vCPUs (AMD EPYC, Intel Xeon).", "rev-vdW-DF2 single point in our DFT code, with a search for lower electronic states, 3 runs (126 atoms): 444 to 666 s each on 32 vCPUs (Intel Xeon).", "RPBE single point in our DFT code, with a search for lower electronic states, 3 runs (126 atoms): 273 to 490 s each on 32 vCPUs (AMD EPYC, Intel Xeon).", "HSE06-D3(BJ) single point in our DFT code, with a search for lower electronic states, 3 runs (126 atoms): 45 to 169 s each on one H100."]}